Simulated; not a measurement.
{"formula": "NbRu3", "space_group": "Pm-3m", "property": "Bader charges", "method": {"name": "r²SCAN, with Bader's analysis of the density", "program": "our DFT code", "known_error": "In our tests on over 100 crystals, our DFT code's and VASP's mean charges of an element differed by 0.01 e in the median, and by about 0.3 e at most, in perchlorates, where our DFT code's match a calculation with all the electrons."}, "notes": ["A Bader charge is not an oxidation state: in a salt it's usually smaller, and in an alloy it also counts how the atoms share the space.", "Our own script averages the atoms' charges, and gives any maximum of the density on a bond between two like atoms of a non-metal or metalloid to those atoms.", "Electrons between the atoms, as in an electride, count as an atom's unless the density has a maximum there."], "structure": {"cell": {"a": 3.872}, "sites": [["Nb", "1a", 0, 0, 0], ["Ru", "3c", 0, 0.5, 0.5]], "relaxed_in": "r²SCAN", "starting_structure": "a calculated one from the Materials Project"}, "values": {"mean_charges_e": {"Nb": 1.35, "Ru": -0.45}, "mean_basin_volumes_Å3": {"Nb": 11.9, "Ru": 15.4}}, "ground_state": {"method": "r²SCAN", "program": "our DFT code", "energy_above_hull_meV_per_atom": 25, "magnetic_order": "none"}, "run_times": {"this_property": ["Our DFT code, r²SCAN single point with Bader charges (4 atoms, 3,456 k-points): 13 s on 4 vCPUs (Intel Xeon)."]}}